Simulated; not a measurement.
{"formula": "Ca2Rh5Ge4", "space_group": "Fmmm", "property": "plasma frequency and Fermi velocity", "method": {"name": "r²SCAN", "program": "The DFT code and BoltzTraP2 26.3.1", "known_error": "In our tests on 28 metals, its plasma frequencies missed the measured ones by 13% in the median and were mostly too high, most of all in the magnets Fe and FeSn, at 1.7 and 2.6 times the measured."}, "notes": ["BoltzTraP2 interpolated the bands from 3348 irreducible k-points. The sums over the Fermi surface are at 300 K, without spin–orbit coupling. The plasma frequency is Drude's, unscreened. All electrons are taken to have one mean free path λ, which isn't calculated. Correlations that make electrons heavier are left out."], "structure": {"cell": {"a": 5.694, "b": 9.779, "c": 14.312}, "sites": [["Ca", "8i", 0, 0, 0.3751], ["Rh", "4a", 0, 0, 0], ["Rh", "8e", 0.25, 0.25, 0], ["Rh", "8f", 0.25, 0.25, 0.25], ["Ge", "16m", 0, 0.1593, 0.1294]], "relaxed_in": "r²SCAN", "starting_structure": "a calculated one from the Alexandria database"}, "values": {"plasma_frequency_eV": 3.88, "rms_fermi_velocity_1e5_m_per_s": 4.81, "resistivity_times_mean_free_path_1e-16_ohm_m2": 17.6, "lowest_plasma_frequency_eV": 2.0, "highest_plasma_frequency_eV": 5.77, "resistivity_times_mean_free_path_along_best_axis_1e-16_ohm_m2": 8.77, "resistivity_times_mean_free_path_along_worst_axis_1e-16_ohm_m2": 46.5}, "ground_state": {"method": "r²SCAN", "program": "dft", "energy_above_hull_meV_per_atom": 64, "magnetic_order": "none"}, "notes_on_the_results": {"notes": ["The plasma frequency is 5.77 eV along c, 2.80 along a and 2.00 along b, with a root mean square of 3.88. On their own k-mesh, these sums have 0.45 states per eV and atom at the Fermi level.", "The resistivity times λ is 8.77 × 10⁻¹⁶ Ω m² along c, 28.3 along a and 46.5 along b, with a harmonic mean of 17.6."]}, "run_times": {"this_property": ["r²SCAN single point with band energies, 11 runs (11 atoms, 245 k-points): from 10 s (bands at 79 k-points) to 53 s (bands at 1,116 k-points) on 16 vCPUs (AMD EPYC), summing to 5.3 min.", "BoltzTraP2, band interpolation and Boltzmann transport, 4 runs (11 atoms, 5 bands): from 4 s (79 irreducible k-points) to 9 s (1,240 irreducible k-points) on 4 vCPUs (AMD EPYC), summing to 23 s.", "BoltzTraP2, band interpolation and Boltzmann transport (11 atoms, 5 bands, 3,348 irreducible k-points): 44 s on 32 vCPUs (AMD EPYC).", "Together these used 1.8 vCPU-hours."]}}